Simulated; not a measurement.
{"formula": "Y2SnF8", "space_group": "C2/m", "property": "relaxed structure and formation energy", "method": {"name": "r²SCAN", "program": "dft", "known_error": "On oxides and halides in our tests, it missed measured formation enthalpies by 0.07 eV per atom and volumes by 1% on average. Its competing phases and elements may have used any of our builds. Put on one zero, their energies agreed within 0.13 meV per atom in nine of ten, but about one magnetic run in fifty ended in another state."}, "notes": ["A learned potential took the relaxation's first steps, and DFT finished it. No distortion of lower symmetry was looked for, except any that an order of spins or orbitals brings, so the crystal may be unstable against one.", "The values with spin–orbit coupling rest on a further run, with no atom moved. All the others leave it out.", "The hull is built from a list of measured and predicted phases of these elements, in the same method. Most of those were relaxed by a learned potential and then loosely by DFT, which in a few left the potential's cell as it was.", "In our tests the cohesive energies of 22 transition metals missed by 0.4 eV per atom on average, and a compound carries its elements' errors in proportion.", "A label such as F1 counts that element's sites, in the structure's order.", "The formation energy is relative to hcp Y (ferromagnetic in r²SCAN, unlike the real metal; the moments lower that metal by about 40 meV per Y atom), grey Sn and F₂ molecules.", "Our list of phases has no other structure of this formula, so none was compared.", "The gap of a halide in r²SCAN is typically 25 to 35% too narrow, by our tests."], "values": {"formation_energy_eV_per_atom": -3.859, "energy_above_hull_meV_per_atom": 60, "cohesive_energy_eV_per_atom": 5.54, "band_gap_eV": 4.28, "gap_is_direct": false, "least_direct_gap_eV": 4.58, "density_g_per_cm3": 5.2, "volume_Å3_per_atom": 13.01, "magnetic_order": "none", "formation_energy_with_spin_orbit_eV_per_atom": -3.855, "band_gap_with_spin_orbit_eV": 4.23, "least_direct_gap_with_spin_orbit_eV": 4.51, "dimensions_of_bonding": 3, "is_polar": false, "nearest_neighbours_Å": {"Y–F": 2.24, "Sn–F": 2.41}, "neighbours": {"Y": "9 F at 2.24 to 2.43 Å", "Sn": "8 F (4 at 2.41, 2 at 2.54 and 2 at 2.79 Å) [distorted SnF₈ cube]", "F1": "2 Y at 2.30 Å (106° apart) and 1 Sn at 2.54 Å", "F2": "3 Y (1 at 2.28 and 2 at 2.38 Å) and 1 Sn at 2.79 Å", "F3": "3 Y (1 at 2.24 and 2 at 2.43 Å)", "F4": "1 Y at 2.24 Å and 2 Sn at 2.41 Å"}, "shortest_distances_of_other_pairs_Å": {"Y–Y": 3.68, "Sn–Sn": 3.68}, "lowest_mixture_of_other_formulas": [{"formula": "YF3", "space_group": "Pnma", "share_of_atoms": 0.727, "formation_energy_eV_per_atom": -4.486, "structure_is_from": "the Materials Project"}, {"formula": "SnF2", "space_group": "Pbcn", "share_of_atoms": 0.273, "formation_energy_eV_per_atom": -2.406, "structure_is_from": "our own calculations"}], "energy_above_that_mixture_meV_per_atom": 60}, "structure": {"cell": {"a": 14.723, "b": 3.677, "c": 5.62, "beta": 109.8}, "sites": [["Y", "4i", 0.3193, 0, 0.3124], ["Sn", "2a", 0, 0, 0], ["F", "4i", 0.1026, 0, 0.4666], ["F", "4i", 0.1841, 0, 0.9604], ["F", "4i", 0.2867, 0, 0.6729], ["F", "4i", 0.4538, 0, 0.2114]], "relaxed_in": "r²SCAN", "before_relaxation": {"source": "a calculated one from the Alexandria database", "space_group": "C2/m", "cell": {"a": 15.149, "b": 3.714, "c": 5.65, "beta": 109.24}, "sites": [["Y", "4i", 0.3185, 0, 0.3107], ["Sn", "2a", 0, 0, 0], ["F", "4i", 0.1034, 0, 0.4652], ["F", "4i", 0.1853, 0, 0.9623], ["F", "4i", 0.2844, 0, 0.6695], ["F", "4i", 0.4505, 0, 0.2033]]}}, "notes_on_the_results": {"notes": ["Through its 9 F, Y shares faces with 2 Y, edges with 4 Y and 2 Sn, and corners with 3 Sn. Through its 8 F, Sn shares edges with 4 Y and 2 Sn, and corners with 6 Y.", "The SnF₂ in the mixture lies 4 meV per atom below a measured form, which is in space group C2/c (COD 1523455).", "No moments survive from a start with parallel spins.", "The band gap is indirect, from the zone-boundary point k = (0.5, 0.5, 0) to the zone-boundary point k = (1, 0, 0). The least direct gap lies at the zone-boundary point k = (0.5, 0.5, 0). Here k is in the reciprocal axes of the conventional cell."]}, "run_times": {"relaxation_and_ground_state": ["The learned potential PET-MAD, first guess at the structure, which DFT may not use (11 atoms): 12 s on 4 vCPUs (Intel Xeon).", "r²SCAN single point, 3 runs (11 atoms): from 7 s (48 k-points) to 14 s (288 k-points) on 4 vCPUs (AMD EPYC), summing to 31 s.", "r²SCAN relaxation (11 atoms, 64 k-points, 7 steps): 13 s on 4 vCPUs (AMD EPYC).", "r²SCAN single point with band energies (11 atoms, 64 k-points, bands at 147 k-points): 10 s on 16 vCPUs (AMD EPYC).", "r²SCAN single point with band energies, 2 runs (11 atoms, 64 k-points): 6 s (bands at 10 k-points) and 7 s (bands at 38 k-points) on 4 vCPUs (AMD EPYC).", "r²SCAN+SOC single point with band energies (11 atoms, 48 k-points, bands at 12 k-points): 11 s on 16 vCPUs (AMD EPYC).", "Together these used 10 vCPU-minutes."]}}